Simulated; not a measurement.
{"formula": "CuNb3O8", "space_group": "P2_1/c", "property": "an insulator's quasiparticle gap, as photoemission measures it", "method": {"name": "G₀W₀, starting from the crystal as relaxed in r²SCAN", "program": "dft", "settings": {"start": "PBE"}, "as_run": ["G₀W₀ from PBE, by the DFT code, on the structure that r²SCAN relaxed in the DFT code, with the screening's full dependence on frequency and without spin–orbit coupling or phonons."], "by_quantity": ["band gap, least direct gap: G₀W₀ from PBE"], "in_general": "One step of many-body perturbation theory corrects a starting functional's band edges for screened exchange and correlation. Excitons, phonons and spin–orbit coupling, which usually lower absorption edges, are left out. Started from r²SCAN it averaged 0.1 eV above 24 simple solids' measured gaps, and started from HSE06 0.3, scattering by 0.2. Those tests extrapolated the basis, where this calculation takes the DFT code's correction for it, and their errors needn't hold where compact d or f levels form a band edge. The DFT code calculates the quasiparticle levels. Our own scripts extrapolate them in k-points, apply the DFT code's correction for the incomplete basis, interpolate the corrections onto the crystal's denser bands, and for heavy atoms may estimate spin–orbit coupling from its effect in r²SCAN.", "caveats": ["One step of GW depends on its start. From PBE it usually leaves gaps too narrow, most with shallow filled d levels, or where it more than doubles PBE's gap."]}, "notes": ["G₀W₀ from PBE, by the DFT code, on the structure that r²SCAN relaxed in the DFT code, with the screening's full dependence on frequency and without spin–orbit coupling or phonons."], "caution": "Some of these results are doubtful; see the notes after them.", "structure": {"cell": {"a": 7.523, "b": 5.047, "c": 15.314, "beta": 107.35}, "sites": [["Cu", "4e", 0.2409, 0.244, 0.0801], ["Nb", "4e", 0.0164, 0.7448, 0.1645], ["Nb", "4e", 0.2478, 0.7494, 0.4242], ["Nb", "4e", 0.4911, 0.2378, 0.3324], ["O", "4e", 0.0032, 0.0692, 0.0987], ["O", "4e", 0.0849, 0.581, 0.7844], ["O", "4e", 0.1475, 0.0734, 0.4527], ["O", "4e", 0.2349, 0.6025, 0.1549], ["O", "4e", 0.2782, 0.0781, 0.8452], ["O", "4e", 0.3507, 0.6028, 0.5387], ["O", "4e", 0.416, 0.0724, 0.2182], ["O", "4e", 0.4585, 0.5737, 0.8995]], "relaxed_in": "r²SCAN", "starting_structure": "a calculated one from the Materials Project"}, "values": {"band_gap_by_G₀W₀_from_PBE_in_eV": 1.5, "least_direct_gap_by_G₀W₀_from_PBE_in_eV": 1.53, "excess_of_the_least_direct_gap_over_the_band_gap_by_G₀W₀_from_PBE_in_eV": 0.04}, "notes_on_the_results": {"notes": ["Band gap by G₀W₀: 1.50 eV, indirect, from the zone-boundary point k = (0.5, 0.5, −0.5) to a point near k = (0, 0.3, 0). The least direct gap is 1.53 eV, at a point near k = (0, 0.37, 0). Other k-points, in another valley or along a flat band, lie so near an edge in energy that whether the gap is direct is too close to tell. Taken at face value, the valence band is 0.01 eV lower at a point near k = (0.29, 0.35, −0.58) than at the zone-boundary point k = (0.5, 0.5, −0.5), and the conduction band is 0.03 eV higher at Γ than at a point near k = (0, 0.3, 0). Here k is in the reciprocal axes of the conventional cell.", "In PBE, G₀W₀'s two edge states lie 0.79 eV apart. The quasiparticles' weights Z are 0.55 at the top and 0.71 at the bottom.", "Convergence: 12 k-points, with the screening and the empty bands cut off at 100 eV, give an unconverged 1.48 eV between the final edge states. Extrapolating the mesh, from 6 and 12 points, changes that by −0.01 eV. The DFT code's own correction for the incomplete basis, taken from two further runs on that finer mesh, one without it and one with it and with the program's own choice of bands and screening cutoff, changes those states' separation by +0.03 eV. An edge lies between the mesh's points, where the correction is interpolated. The numerical error is about ±0.25 eV, mostly from the basis. That error's share from the basis isn't measured for this crystal, but is taken as 40% of the correction, and at least 0.25 eV.", "A quasiparticle's weight is so low that the one-step correction is unreliable. The compact d levels of Cu converge very slowly with the basis in GW, so where they form a band edge, the gap rests on the DFT code's correction for that basis, and may be off by a few tenths of an eV. Spin–orbit coupling changes r²SCAN's gap by under 0.02 eV."], "on_the_method": {"caveats": ["A quasiparticle's weight is so low that the one-step correction is unreliable. The compact d levels of Cu converge very slowly with the basis in GW, so where they form a band edge, the gap rests on the DFT code's correction for that basis, and may be off by a few tenths of an eV.", "An edge lies between the mesh's points, where the correction is interpolated. The numerical error is about ±0.25 eV, mostly from the basis. That error's share from the basis isn't measured for this crystal, but is taken as 40% of the correction, and at least 0.25 eV."], "uncertainty_of_the_calculation": {"band gap": "0.25 eV"}}}, "run_times": {"this_calculation": ["G₀W₀@PBE quasiparticle energies with their ground state (48 atoms, 6 k-points, 1,472 bands, 100 eV screening cutoff): 6.8 min on 16 vCPUs (AMD EPYC).", "G₀W₀@PBE quasiparticle energies with their ground state (48 atoms, 12 k-points, 1,472 bands, 100 eV screening cutoff): 32 min on 60 vCPUs (AMD EPYC).", "G₀W₀@PBE quasiparticle energies without the basis correction, with their ground state (48 atoms, 12 k-points, 1,472 bands, 100 eV screening cutoff): 69 s on 16 vCPUs (Intel Xeon).", "G₀W₀@PBE quasiparticle energies with the basis correction, with their ground state (48 atoms, 12 k-points, 977 bands, 100 eV screening cutoff): 94 s on 16 vCPUs (Intel Xeon).", "r²SCAN single point with band energies, 2 runs (48 atoms, 48 k-points): 12 s (bands at 2 k-points) and 24 s (bands at 6 k-points) on 16 vCPUs.", "r²SCAN+SOC single point with band energies (48 atoms, 36 k-points, with a search for the band edges over many further k-points): 58 s on 16 vCPUs (AMD EPYC).", "Together these used 35 vCPU-hours."]}}